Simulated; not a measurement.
{"formula": "LaNi2GeAs", "space_group": "P4/nmm", "property": "electron–phonon coupling and superconductivity", "method": {"name": "Harmonic phonons and their coupling to the electrons by linear response in r²SCAN, without spin–orbit coupling, and then the isotropic Eliashberg equations, with an assumed μ* of 0.13, the conventional value (arXiv:cond-mat/9604124), which we take at the phonons' root mean square energy", "program": "dft", "known_error": "In our tests on 39 superconductors it gave 0.3 to 5.5 times the measured transition temperature, and typically 1.3 times, on 20 its λ was typically 1.5 times the value inferred from experiment, and a few metals that hardly superconduct, or don't, got transitions of up to 12 K."}, "notes": ["The mesh of phonons stands for a supercell 12 Å wide. The electrons' smearing of 0.4 eV, with which the phonons were calculated, can hide a weak charge-density wave. For the sums over the Fermi surface, the phonons and their coupling were interpolated onto a much denser mesh.", "In our test, V and two compounds of Ni got three to five times their measured transitions, and other crystals that are rich in V, Cr or Ni may too.", "Our own script gets the gap at 0 K, which is Δ and not 2Δ, from the isotropic transition by Mitrović's fit, the coherence length from that gap, and the penetration depth from λ and the plasma energy, as means over directions for a crystal without defects."], "caution": "Some of these results are doubtful; see the notes after them.", "values": {"electron_phonon_coupling_lambda": 0.44, "lambda_by_the_element_that_moves": {"La": 0.09, "Ni": 0.2, "Ge": 0.06, "As": 0.1}, "three_lowest_branches_share_of_lambda_percent": 38, "most_strongly_coupled_share_of_the_zone_that_gives_half_of_lambda_percent": 43, "superconducting_temperature_K": 0.47, "superconducting_temperature_at_other_mu_star_K": {"0.10": 0.93, "0.16": 0.2}, "superconducting_temperature_anisotropic_K": 1.1, "superconducting_temperature_by_mcmillans_formula_K": 0.55, "superconducting_temperature_by_allen_and_dynes_formula_K": 0.56, "superconducting_gap_meV": 0.071, "gap_spread_percent": 160, "london_penetration_depth_nm": 54, "coherence_length_nm": 1000, "sommerfeld_coefficient_with_phonon_enhancement_mJ_per_K2_per_mol_of_formula_units": 8.1, "states_of_both_spins_at_fermi_level_per_eV_per_atom": 0.48, "plasma_energy_eV": 4.4, "root_mean_square_fermi_speed_1e6_m_per_s": 0.51, "coupling_weighted_logarithmic_mean_phonon_energy_meV": 12, "coupling_weighted_root_mean_square_phonon_energy_meV": 16, "lambda_times_mean_square_phonon_energy_meV2": 110, "phonon_energy_below_which_half_of_lambda_lies_meV": 12, "highest_phonon_energy_meV": 31}, "structure": {"origin_choice": 2, "cell": {"a": 4.166, "c": 9.728}, "sites": [["La", "2c", 0.25, 0.25, 0.2467], ["Ni", "2a", 0.75, 0.25, 0], ["Ni", "2c", 0.25, 0.25, 0.6232], ["Ge", "2b", 0.75, 0.25, 0.5], ["As", "2c", 0.25, 0.25, 0.872]], "relaxed_in": "r²SCAN", "starting_structure": "a calculated one from the Open Quantum Materials Database"}, "ground_state": {"method": "r²SCAN", "program": "dft", "energy_above_hull_meV_per_atom": 37, "magnetic_order": "none"}, "notes_on_the_results": {"notes": ["The anisotropic transition temperature is from equations that let the gap vary over the Fermi surface, and follow the density of states away from the Fermi level. At a quarter of that temperature, the middle 90% of the states at the Fermi level have gaps of 0.03 to 0.21 meV, a spread of 164% of their mean.", "With an eighth of the points on the mesh for the Fermi surface, λ comes out within 1%, and the transition within 0.1 K. The full mesh's density of states is within 3% of the converged one. The phonons' own mesh wasn't refined. At q = (0, 0, 0.5), q = (0.5, 0, 0.5) and q = (0.5, 0.5, 0.5) in the reciprocal axes of the cell that is given, where a distortion would double the primitive cell, the phonons are merely interpolated, so an instability there could be missed.", "A run warned that the anisotropic equations gave gaps of both signs. An assumed μ* can then stand for too little repulsion, so their transition temperature may be too high."]}, "run_times": {"this_property": ["r²SCAN single point, 2 runs (10 atoms): 7 s (64 k-points) and 26 s (576 k-points) on 4 vCPUs (Intel Xeon).", "r²SCAN relaxation (10 atoms, 256 k-points, 3 steps): 11 s on 16 vCPUs (Intel Xeon).", "r²SCAN DFPT electron–phonon coupling with its ground state, Boltzmann resistivity and Eliashberg equations (10 atoms, 216 k-points, 8-point q-mesh, 4,096-point fine k- and q-mesh): 42 min on 60 vCPUs (Intel Xeon).", "Together these used 42 vCPU-hours."]}}